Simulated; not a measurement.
{"formula": "EuBiW2O9", "space_group": "Pnma", "property": "the gap and the moments in a hybrid functional", "method": {"name": "a hybrid functional, starting from the crystal as relaxed in r²SCAN", "program": "dft", "settings": {"hybrid": "r2SCAN0"}, "run_in": "r²SCAN0", "as_run": ["The DFT code calculated the crystal as relaxed in r²SCAN, with no atom moved and in its magnetic order, in r²SCAN0, which has 25% exact exchange at every range, with the rest of exchange and correlation from r²SCAN."], "in_general": "Bands and any moments are made self-consistent in the hybrid from the ground state's magnetic order, with atoms held and without spin–orbit coupling. The less a crystal screens, the more exact exchange it needs. In our tests against 125 nonmagnetic solids' measured gaps, HSE06 was mostly nearer where PBE0 gave under 5 eV, which averaged 0.5 too wide. PBE0 was nearer above. Beyond 6.5 eV both fell short. The DFT code gives the levels and the moments, and our own scripts find the band edges among them.", "caveats": ["Spin–orbit coupling, which is left out, may narrow this gap. In our tests on 266 insulators with bismuth, pooled over methods from PBE and r²SCAN to hybrids and G₀W₀, it took 0.45 eV off the gap in the median, and up to 1.7."]}, "notes": ["The DFT code calculated the crystal as relaxed in r²SCAN, with no atom moved and in its magnetic order, in r²SCAN0, which has 25% exact exchange at every range, with the rest of exchange and correlation from r²SCAN."], "values": {"band_gap_by_r²SCAN0_in_eV": 4.15}, "structure": {"cell": {"a": 32.385, "b": 5.664, "c": 3.994}, "sites": [["Eu", "4c", 0.1671, 0.25, 0.2326], ["Bi", "4c", 0.0274, 0.25, 0.8008], ["W", "4c", 0.2942, 0.25, 0.2965], ["W", "4c", 0.4217, 0.25, 0.7946], ["O", "4c", 0.2404, 0.25, 0.2243], ["O", "4c", 0.298, 0.25, 0.7424], ["O", "4c", 0.4275, 0.25, 0.2406], ["O", "8d", 0.0284, 0.5225, 0.234], ["O", "8d", 0.1117, 0.5036, 0.2334], ["O", "8d", 0.1784, 0.0243, 0.729]], "relaxed_in": "r²SCAN", "starting_structure": "a measured one from the Crystallography Open Database"}, "notes_on_the_results": {"notes": ["Band gap (r²SCAN0): 4.15 eV, indirect, from a point near k = (0.17, 0.3, 0) to a point near k = (0, 0, 0.2). Both edges belong to the majority spin. The least direct gap within one spin is 4.17 eV, at a point near k = (0.17, 0.3, 0). Spin–orbit coupling, which is left out, may narrow this gap. In our tests on 266 insulators with bismuth, pooled over methods from PBE and r²SCAN to hybrids and G₀W₀, it took 0.45 eV off the gap in the median, and up to 1.7. r²SCAN's own gap is 0.35 eV, from a point near k = (0.17, 0.37, 0.5) to a point near k = (0, 0.28, 0.06), and its least direct gap within one spin is 0.41 eV. Here k is in the reciprocal axes of the conventional cell.", "Moments in r²SCAN0: Eu 5.91 (5.93 before) μB, with a net moment of 6.00 μB per formula unit."]}, "run_times": {"this_calculation": ["r²SCAN0 single point (52 atoms, 15 k-points, spin-polarised): 2.5 min on 32 vCPUs (AMD EPYC).", "r²SCAN0 single point with band energies (52 atoms, 15 k-points, bands at 3 k-points, spin-polarised): 2.9 min on 32 vCPUs (AMD EPYC).", "Together these used 2.9 vCPU-hours."]}}